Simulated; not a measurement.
{"material": "amorphous Al₀.₆Ta₀.₄O₁.₉ on monolayer WSe₂", "family": "amorphous insulators on monolayer channels", "design": {"channel": "WSe2", "host": "Al", "guest": "Ta", "share": 0.4, "nitrogen": 0}, "what": "one periodic stack of amorphous Al₀.₆Ta₀.₄O₁.₉ and monolayer WSe₂, with two interfaces", "formula": "Al26Ta18W12H8O88Se24", "method": "A stack is periodic, with one perfect trigonal prismatic sheet of 12 formula units between the two faces of a film of the insulator. The film was melted and quenched alone by the learned potential PET-MAD, with every mass set to 25 u, and four hydrogens on each face, which extra anions balance (two H₂O in an oxide). Restraints kept it within 21 Å, the anions apart, and each hydrogen on an anion near its face. That potential, with D3's dispersion, laid the sheet on the film and set the stack's height. Then r²SCAN+rVV10 relaxed its atoms for up to about eight steps at Γ, and r²SCAN at one other k-point lined up the sheet and the film's middle by the potentials at their atoms. The insulator's edges are medians over 6 cells of the glass alone, which PET-MAD quenched and r²SCAN relaxed. They are from PBE0 with 1/ε∞ of exact exchange, in one snapshot of PET-MAD's zero-point and 300 K vibrations. The sheet is cut from the 2H crystal, as r²SCAN+rVV10 relaxes that. Its edges are the free sheet's in HSE06, each moved as spin–orbit coupling moves r²SCAN's. The code is our DFT code, but for the crystal, the spin–orbit shifts and the glass's ε∞, which are VASP's.", "check_against_measurements": {"summary": "This method failed its check, against 20 barriers for holes by photoemission on MoS₂ and WS₂ of one or more layers. A change of insulator was 1.31 eV off (root mean square), where 0.5 was allowed and predicting no change gives 1.28. The values were 1.0 eV off, and the worst, one each of TiO₂ and ZnO, 2.5 eV. Three changes of channel on silica were 0.95 eV off, against 0.57. Six conduction edges by internal photoemission were from 0.4 eV too low to 1.4 eV too high. These figures are from before hydrogen was tethered to the anions in the melt. The channel's gap, which the barrier for electrons subtracts, is unchecked, as are the density, the permittivity and the bonds.", "properties": {}}, "caveats": ["The barriers rest on the dipoles of the film's faces, which the potential and the assumed amount of hydrogen set, and the standard errors leave that out. The potential feels no long-range field, and nothing keeps a film unpolarised. So a stack's barriers are for the film's middle, between faces whose own can differ by 2 eV. An insulator that is grown on a sheet may meet it quite differently, and its screening of the sheet's gap isn't included.", "A stack has a gap if r²SCAN gives it over 0.3 eV at its one k-point. The others are averaged in, and the mean is unsound if they are the majority.", "By our own rule, a cell is partly crystallised if its cations' strongest Bragg peak is over half a perfect crystal's. Glassy ones have 0.15 to 0.4 of it, and some lie between.", "The hybrid's gaps of these glasses can miss those of real films by about 2 eV either way. Silica's is 9.9 eV against a measured 8.9 (Afanas'ev and Stesmans, 2000).", "The quick quench leaves defects in some films, such as molecules of water, or silicon with under four anions."], "this_stack": {"electron_barrier_ev": 1.574, "hole_barrier_ev": 3.151, "r2scan_gap_at_one_k_point_ev": 2.3}, "mean_of_all_stacks": {"electron_barrier_ev": 0.874, "hole_barrier_ev": 3.851, "percent_with_a_gap": 100.0}, "partly_crystallised": false, "strongest_bragg_peak_of_the_cations": 0.263, "closest_pair_across_without_hydrogen": {"atoms": "Se–O", "angstrom": 3.05}, "hydrogens_on_no_anion": 0, "oxygens_with_two_or_more_hydrogens": 1, "quench_ps": 14.4, "structure_from_learned_potential": {"lattice_angstrom": [[11.424, 0.0, 0.0], [-5.712, 9.894, 0.0], [0.0, 0.0, 28.146]], "sites_fractional": [["W", 0.1852, 0.6739, 0.0586], ["Se", 0.8528, 0.3414, 0.9993], ["Se", 0.8524, 0.3406, 0.118], ["W", 0.3536, 0.0084, 0.0582], ["Se", 0.0192, 0.6742, 0.9995], ["Se", 0.0191, 0.6752, 0.1177], ["W", 0.1853, 0.1751, 0.0582], ["Se", 0.8524, 0.8411, 0.9992], ["Se", 0.852, 0.8416, 0.117], ["W", 0.3519, 0.5077, 0.0585], ["Se", 0.019, 0.1748, 0.999], ["Se", 0.0187, 0.174, 0.1175], ["W", 0.5193, 0.8417, 0.0585], ["Se", 0.1858, 0.5077, 0.9994], ["Se", 0.1854, 0.5074, 0.1176], ["W", 0.5195, 0.3409, 0.0584], ["Se", 0.186, 0.0079, 0.9992], ["Se", 0.1869, 0.009, 0.1164], ["W", 0.6861, 0.6749, 0.0583], ["Se", 0.3528, 0.3413, 0.9996], ["Se", 0.3524, 0.3412, 0.1173], ["W", 0.8524, 0.0083, 0.0581], ["Se", 0.5189, 0.6747, 0.9998], ["Se", 0.5192, 0.6747, 0.1173], ["W", 0.6863, 0.1748, 0.0584], ["Se", 0.3524, 0.8406, 0.9994], ["Se", 0.3521, 0.8413, 0.1173], ["W", 0.8536, 0.5075, 0.0589], ["Se", 0.5199, 0.1749, 0.9992], ["Se", 0.5195, 0.1747, 0.1175], ["W", 0.0188, 0.841, 0.0583], ["Se", 0.6879, 0.5078, 0.0001], ["Se", 0.686, 0.5082, 0.1176], ["W", 0.0187, 0.3408, 0.0585], ["Se", 0.6853, 0.0078, 0.9992], ["Se", 0.6861, 0.008, 0.1174], ["O", 0.5181, 0.0393, 0.4206], ["Al", 0.3243, 0.6956, 0.7422], ["O", 0.9048, 0.0011, 0.6188], ["O", 0.7562, 0.3222, 0.6687], ["Ta", 0.6006, 0.3257, 0.6192], ["Al", 0.8461, 0.7117, 0.7884], ["Ta", 0.7523, 0.6381, 0.3374], ["O", 0.5812, 0.164, 0.5894], ["O", 0.0, 0.5258, 0.4452], ["Al", 0.395, 0.0543, 0.6861], ["O", 0.5333, 0.6335, 0.4873], ["Ta", 0.1781, 0.6253, 0.6425], ["Ta", 0.9015, 0.0868, 0.4525], ["O", 0.8694, 0.4164, 0.7582], ["O", 0.0829, 0.3118, 0.7764], ["O", 0.4504, 0.7546, 0.4007], ["O", 0.9839, 0.0431, 0.7182], ["Al", 0.7917, 0.9326, 0.3355], ["O", 0.5341, 0.5068, 0.9094], ["Al", 0.0674, 0.4326, 0.4746], ["Al", 0.5177, 0.1764, 0.8043], ["O", 0.2641, 0.6916, 0.5846], ["O", 0.8336, 0.2005, 0.6003], ["O", 0.1255, 0.9749, 0.6346], ["O", 0.0118, 0.8612, 0.2088], ["O", 0.897, 0.0043, 0.3868], ["Ta", 0.0515, 0.9515, 0.3987], ["O", 0.7407, 0.7837, 0.7768], ["O", 0.5111, 0.8074, 0.7616], ["O", 0.605, 0.6854, 0.6363], ["O", 0.9196, 0.0889, 0.518], ["O", 0.3033, 0.8206, 0.4593], ["O", 0.4755, 0.3493, 0.5813], ["O", 0.8956, 0.9509, 0.286], ["O", 0.6071, 0.4744, 0.3241], ["O", 0.0898, 0.726, 0.2875], ["Al", 0.4704, 0.9888, 0.5907], ["O", 0.5095, 0.033, 0.7182], ["Ta", 0.6717, 0.2102, 0.4359], ["O", 0.84, 0.8116, 0.6841], ["O", 0.9557, 0.8218, 0.3512], ["Ta", 0.6134, 0.4825, 0.8536], ["O", 0.551, 0.6033, 0.7176], ["O", 0.343, 0.0634, 0.8124], ["O", 0.8572, 0.6709, 0.4989], ["O", 0.9416, 0.3563, 0.5179], ["Al", 0.3098, 0.0258, 0.3255], ["Ta", 0.3178, 0.3564, 0.5959], ["O", 0.7856, 0.5975, 0.7385], ["O", 0.5196, 0.873, 0.2245], ["O", 0.1095, 0.7551, 0.533], ["Ta", 0.1727, 0.8752, 0.5917], ["O", 0.2658, 0.7968, 0.77], ["O", 0.0569, 0.8002, 0.4392], ["Ta", 0.2631, 0.3295, 0.4147], ["Ta", 0.6996, 0.8772, 0.6219], ["O", 0.5355, 0.5371, 0.8104], ["O", 0.3438, 0.5707, 0.7756], ["Al", 0.8995, 0.3095, 0.6486], ["Ta", 0.4944, 0.8645, 0.2913], ["O", 0.4264, 0.3519, 0.3969], ["O", 0.4264, 0.1882, 0.3207], ["Al", 0.214, 0.4465, 0.8103], ["Al", 0.1959, 0.7977, 0.4111], ["O", 0.9809, 0.9564, 0.461], ["O", 0.4704, 0.8135, 0.5129], ["Al", 0.8037, 0.9137, 0.7319], ["O", 0.2567, 0.4702, 0.3834], ["Al", 0.0038, 0.0561, 0.5647], ["O", 0.1448, 0.5771, 0.7153], ["O", 0.5792, 0.2973, 0.7573], ["O", 0.2281, 0.5701, 0.4934], ["Al", 0.451, 0.5992, 0.6696], ["O", 0.5712, 0.303, 0.8496], ["Al", 0.3118, 0.6358, 0.365], ["Al", 0.5228, 0.3213, 0.355], ["O", 0.1518, 0.2084, 0.5813], ["O", 0.5736, 0.9216, 0.6044], ["Ta", 0.2107, 0.9195, 0.7765], ["O", 0.1938, 0.6896, 0.3681], ["Al", 0.2728, 0.7496, 0.5216], ["O", 0.7276, 0.839, 0.5583], ["O", 0.106, 0.5217, 0.8089], ["O", 0.6582, 0.1383, 0.5027], ["Al", 0.5388, 0.6677, 0.773], ["O", 0.6909, 0.9269, 0.6903], ["O", 0.2255, 0.9512, 0.3813], ["Ta", 0.9939, 0.8632, 0.276], ["Al", 0.6131, 0.984, 0.7454], ["O", 0.6622, 0.9663, 0.3199], ["O", 0.7999, 0.588, 0.3967], ["O", 0.6038, 0.082, 0.8032], ["O", 0.6892, 0.7556, 0.3449], ["O", 0.3852, 0.9311, 0.3062], ["O", 0.3953, 0.6862, 0.3093], ["Al", 0.6237, 0.7928, 0.5098], ["Al", 0.7038, 0.6424, 0.687], ["O", 0.8415, 0.6725, 0.2786], ["O", 0.0457, 0.4544, 0.6272], ["O", 0.1673, 0.9922, 0.2918], ["O", 0.8067, 0.174, 0.4214], ["O", 0.243, 0.0021, 0.719], ["O", 0.3449, 0.5027, 0.5633], ["O", 0.725, 0.3772, 0.4745], ["Ta", 0.7779, 0.2645, 0.5489], ["Al", 0.9617, 0.1732, 0.7426], ["Ta", 0.4976, 0.8789, 0.4474], ["Ta", 0.8531, 0.551, 0.4544], ["O", 0.6905, 0.9234, 0.4621], ["Al", 0.0305, 0.4335, 0.7481], ["Al", 0.0146, 0.8229, 0.5005], ["O", 0.3029, 0.3744, 0.4778], ["O", 0.1603, 0.1428, 0.3948], ["O", 0.2666, 0.4129, 0.8639], ["O", 0.7939, 0.6072, 0.8405], ["Al", 0.3658, 0.5372, 0.5018], ["O", 0.6456, 0.2972, 0.3854], ["O", 0.0214, 0.8286, 0.7897], ["O", 0.3353, 0.4291, 0.6559], ["O", 0.0523, 0.275, 0.4468], ["Ta", 0.7303, 0.4094, 0.7232], ["O", 0.0888, 0.726, 0.6367], ["O", 0.7969, 0.0533, 0.7637], ["O", 0.6754, 0.487, 0.6632], ["O", 0.7591, 0.4051, 0.5762], ["O", 0.0604, 0.938, 0.5493], ["O", 0.9604, 0.2899, 0.7028], ["O", 0.3619, 0.686, 0.6773], ["O", 0.4689, 0.2195, 0.664], ["O", 0.3436, 0.951, 0.6348], ["O", 0.3375, 0.9321, 0.5495], ["Al", 0.9893, 0.9625, 0.6647], ["H", 0.0921, 0.9223, 0.1915], ["H", 0.0161, 0.6354, 0.2825], ["H", 0.4529, 0.847, 0.1998], ["H", 0.1361, 0.7201, 0.3172], ["H", 0.6782, 0.1023, 0.824], ["H", 0.2046, 0.3346, 0.8815], ["H", 0.4423, 0.4891, 0.9034], ["H", 0.0407, 0.5133, 0.8318]]}, "structure_after_r2scan": {"lattice_angstrom": [[11.424, 0.0, 0.0], [-5.712, 9.894, 0.0], [0.0, 0.0, 28.146]], "sites_fractional": [["W", 0.1942, 0.6792, 0.055], ["Se", 0.8615, 0.3463, 0.9956], ["Se", 0.8613, 0.3457, 0.1143], ["W", 0.3622, 0.0135, 0.0548], ["Se", 0.0279, 0.6793, 0.9956], ["Se", 0.028, 0.6797, 0.1145], ["W", 0.1942, 0.1798, 0.055], ["Se", 0.8611, 0.8458, 0.9952], ["Se", 0.8601, 0.8458, 0.1139], ["W", 0.3614, 0.5131, 0.0549], ["Se", 0.0282, 0.1797, 0.9954], ["Se", 0.0272, 0.1788, 0.1143], ["W", 0.5283, 0.8464, 0.0551], ["Se", 0.1945, 0.5129, 0.9956], ["Se", 0.1946, 0.5126, 0.1143], ["W", 0.528, 0.3459, 0.0548], ["Se", 0.1946, 0.0129, 0.9957], ["Se", 0.195, 0.0131, 0.1137], ["W", 0.6944, 0.6794, 0.0545], ["Se", 0.3604, 0.3454, 0.9958], ["Se", 0.3616, 0.3464, 0.1143], ["W", 0.8611, 0.0126, 0.0546], ["Se", 0.5277, 0.6806, 0.9957], ["Se", 0.5283, 0.6794, 0.1143], ["W", 0.6945, 0.1795, 0.0548], ["Se", 0.3614, 0.8461, 0.9958], ["Se", 0.3612, 0.8462, 0.1142], ["W", 0.8621, 0.5129, 0.0552], ["Se", 0.5281, 0.1796, 0.9953], ["Se", 0.5284, 0.1799, 0.1143], ["W", 0.0272, 0.8455, 0.0549], ["Se", 0.6963, 0.5125, 0.9959], ["Se", 0.6946, 0.513, 0.1142], ["W", 0.028, 0.3459, 0.0549], ["Se", 0.6942, 0.0127, 0.9954], ["Se", 0.6954, 0.0133, 0.1143], ["O", 0.5135, 0.0373, 0.422], ["Al", 0.3231, 0.6953, 0.743], ["O", 0.9041, 0.9993, 0.6193], ["O", 0.7505, 0.3196, 0.6691], ["Ta", 0.5996, 0.326, 0.6196], ["Al", 0.8433, 0.7111, 0.7895], ["Ta", 0.7498, 0.6359, 0.339], ["O", 0.5786, 0.1639, 0.589], ["O", 0.0, 0.5252, 0.4469], ["Al", 0.3951, 0.0533, 0.6866], ["O", 0.5305, 0.6329, 0.4859], ["Ta", 0.1739, 0.6221, 0.6437], ["Ta", 0.8965, 0.0822, 0.4533], ["O", 0.865, 0.4142, 0.758], ["O", 0.081, 0.3111, 0.7768], ["O", 0.4485, 0.7562, 0.4003], ["O", 0.9809, 0.0424, 0.7188], ["Al", 0.7896, 0.9301, 0.3365], ["O", 0.5355, 0.516, 0.9101], ["Al", 0.0654, 0.4296, 0.4754], ["Al", 0.5129, 0.1776, 0.807], ["O", 0.2605, 0.6901, 0.5858], ["O", 0.8295, 0.1971, 0.6012], ["O", 0.1234, 0.9731, 0.6351], ["O", 0.0126, 0.8627, 0.2094], ["O", 0.8965, 0.0025, 0.3877], ["Ta", 0.0485, 0.9467, 0.4], ["O", 0.7382, 0.7834, 0.7774], ["O", 0.5096, 0.8071, 0.7629], ["O", 0.6046, 0.6857, 0.6362], ["O", 0.9198, 0.0874, 0.5187], ["O", 0.2992, 0.816, 0.4602], ["O", 0.4755, 0.3516, 0.582], ["O", 0.894, 0.9486, 0.2873], ["O", 0.6025, 0.473, 0.3259], ["O", 0.0854, 0.7213, 0.2878], ["Al", 0.4688, 0.9884, 0.5902], ["O", 0.5097, 0.0315, 0.7183], ["Ta", 0.669, 0.2076, 0.4369], ["O", 0.8413, 0.8092, 0.6854], ["O", 0.9531, 0.8177, 0.3524], ["Ta", 0.6117, 0.4851, 0.8551], ["O", 0.5494, 0.6052, 0.7177], ["O", 0.3387, 0.0611, 0.8134], ["O", 0.8526, 0.6678, 0.5004], ["O", 0.9405, 0.3526, 0.519], ["Al", 0.3072, 0.0222, 0.3277], ["Ta", 0.3173, 0.3587, 0.5961], ["O", 0.7803, 0.5949, 0.74], ["O", 0.5181, 0.872, 0.226], ["O", 0.1062, 0.753, 0.5344], ["Ta", 0.1713, 0.8733, 0.5924], ["O", 0.2633, 0.7961, 0.77], ["O", 0.0516, 0.7939, 0.4405], ["Ta", 0.2603, 0.3263, 0.4166], ["Ta", 0.6979, 0.8778, 0.6216], ["O", 0.5334, 0.5354, 0.8106], ["O", 0.3411, 0.5698, 0.7762], ["Al", 0.8934, 0.3069, 0.6496], ["Ta", 0.4925, 0.8622, 0.2924], ["O", 0.4246, 0.3495, 0.3999], ["O", 0.4203, 0.186, 0.3239], ["Al", 0.2114, 0.4456, 0.8112], ["Al", 0.19, 0.7906, 0.4121], ["O", 0.9742, 0.9488, 0.4619], ["O", 0.4685, 0.8119, 0.5138], ["Al", 0.8009, 0.9122, 0.7323], ["O", 0.2567, 0.4687, 0.3853], ["Al", 0.0045, 0.0564, 0.5658], ["O", 0.1422, 0.5745, 0.7158], ["O", 0.5742, 0.2937, 0.7586], ["O", 0.2256, 0.5675, 0.4946], ["Al", 0.4505, 0.6019, 0.6696], ["O", 0.5676, 0.3046, 0.8515], ["Al", 0.3102, 0.6332, 0.3652], ["Al", 0.52, 0.3205, 0.3571], ["O", 0.1515, 0.2093, 0.5819], ["O", 0.5706, 0.9205, 0.6042], ["Ta", 0.2078, 0.9186, 0.7767], ["O", 0.1895, 0.6835, 0.3691], ["Al", 0.2709, 0.7471, 0.5227], ["O", 0.726, 0.8367, 0.5582], ["O", 0.1014, 0.5182, 0.8093], ["O", 0.6552, 0.1345, 0.5034], ["Al", 0.5367, 0.6664, 0.7738], ["O", 0.6907, 0.9235, 0.6895], ["O", 0.2219, 0.9451, 0.3831], ["Ta", 0.9914, 0.8605, 0.2764], ["Al", 0.6096, 0.9845, 0.7488], ["O", 0.6609, 0.9641, 0.321], ["O", 0.7989, 0.5816, 0.3974], ["O", 0.5992, 0.082, 0.8051], ["O", 0.6881, 0.7543, 0.3478], ["O", 0.3842, 0.9292, 0.3087], ["O", 0.3928, 0.6828, 0.3095], ["Al", 0.6213, 0.7902, 0.51], ["Al", 0.7024, 0.6421, 0.6878], ["O", 0.8371, 0.6714, 0.2799], ["O", 0.0383, 0.4528, 0.6281], ["O", 0.1641, 0.9867, 0.2941], ["O", 0.8042, 0.1719, 0.4219], ["O", 0.2431, 0.0018, 0.7192], ["O", 0.3488, 0.5073, 0.5639], ["O", 0.7262, 0.3747, 0.4762], ["Ta", 0.7755, 0.2626, 0.5494], ["Al", 0.9585, 0.1722, 0.7434], ["Ta", 0.4931, 0.8768, 0.4482], ["Ta", 0.8526, 0.55, 0.4557], ["O", 0.6892, 0.9221, 0.4628], ["Al", 0.0266, 0.4317, 0.749], ["Al", 0.0096, 0.8206, 0.5016], ["O", 0.2989, 0.3707, 0.4799], ["O", 0.1592, 0.1386, 0.3974], ["O", 0.2669, 0.4162, 0.8646], ["O", 0.792, 0.6103, 0.8421], ["Al", 0.3644, 0.5362, 0.5021], ["O", 0.6431, 0.295, 0.3867], ["O", 0.0183, 0.8286, 0.7893], ["O", 0.3339, 0.4317, 0.6561], ["O", 0.049, 0.272, 0.4473], ["Ta", 0.7244, 0.407, 0.7241], ["O", 0.0874, 0.7254, 0.6382], ["O", 0.7923, 0.0517, 0.7637], ["O", 0.6733, 0.4867, 0.6638], ["O", 0.7595, 0.4045, 0.577], ["O", 0.0597, 0.938, 0.5497], ["O", 0.9556, 0.2877, 0.7035], ["O", 0.3602, 0.6872, 0.6782], ["O", 0.4683, 0.2187, 0.6645], ["O", 0.3429, 0.951, 0.6348], ["O", 0.3353, 0.93, 0.5493], ["Al", 0.9876, 0.9607, 0.6657], ["H", 0.0956, 0.9186, 0.1924], ["H", 0.0138, 0.6305, 0.2812], ["H", 0.4565, 0.8532, 0.1999], ["H", 0.1302, 0.7139, 0.3175], ["H", 0.6705, 0.1015, 0.8274], ["H", 0.2053, 0.3438, 0.8848], ["H", 0.444, 0.4993, 0.9037], ["H", 0.046, 0.5274, 0.8328]]}, "definitions": "The barrier for holes is the channel's valence edge less the insulator's, and that for electrons is the insulator's conduction edge less the channel's. By our own rule, the glass's valence edge passes over one filled level for every 20 anions, which in oxides usually puts it 0.2 to 0.7 eV under the highest, and with nitrogen can put it further. Its conduction edge passes over up to as many empty levels that are spread over fewer than ten atoms.", "run_times": ["r²SCAN and HSE06 on the channel in our DFT code, 2 runs (3 to 12 atoms): 24 to 45 s each on 16 vCPUs (AMD EPYC, Intel Xeon).", "melt, quench and vibrations of the glass with PET-MAD, 6 runs (110 atoms): 2,132 to 2,252 s each on 4 vCPUs (AMD EPYC).", "r²SCAN relaxation of the glass in our DFT code, 6 runs (110 atoms): 205 to 323 s each on 16 vCPUs (AMD EPYC, Intel Xeon).", "levels of the glass in our DFT code, once with HSE06 and twice with dielectric-dependent PBE0, 6 runs (110 atoms): 183 to 778 s each on 16 vCPUs (AMD EPYC, Intel Xeon).", "melt and quench of the film with PET-MAD, 16 runs (140 atoms): 968 to 2,696 s each on 4 vCPUs (AMD EPYC, Intel Xeon).", "relaxation of the sheet on the film with PET-MAD and D3, 16 runs (176 atoms): 265 to 704 s each on 4 vCPUs (AMD EPYC, Intel Xeon).", "r²SCAN+rVV10 relaxation of the stack in our DFT code, 16 runs (176 atoms): 73 to 151 s each on 16 vCPUs (AMD EPYC, Intel Xeon)."]}